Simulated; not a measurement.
{"property": "hyperfine couplings of a paramagnetic defect, as ESR and ENDOR would see them", "host": "monoclinic HfO₂", "formula": "HfO2", "defect": "Zr on a site of Hf next to a vacancy of O", "symbol": "Zr_Hf–v_O", "charge": 1, "spin_S": "1/2", "lies_on": "site 2 of O's 2 kinds (3 Hf at a mean 2.08 Å in the crystal)", "method": "Every coupling is calculated by DFT, and not measured, in the plane-wave PAW program VASP 6.6.1 (a patched build), with the tensors as in Szász, Hornos, Marsman and Gali (Phys. Rev. B 88, 075202). Each is under its method's name: the screened hybrid HSE06; DD-PBE0, an unscreened hybrid with a share of 1/ε∞ = 0.22 of exact exchange (with ε∞ from r²SCAN in our DFT code); the meta-GGA r²SCAN; or the GGA PBEsol. With less exact exchange a trapped carrier tends to spread further. The cell has 144 sites, on r²SCAN's lattice from our DFT code, with the Γ point alone, a cutoff of 400 eV and the PAW files Hf_sv, O and Zr_sv_GW. The starting structure and the spin came from an earlier search over sites, shapes and spins, in r²SCAN and HSE06 in our DFT code. HSE06 relaxed it at that spin, aiming at forces under 0.05 eV/Å. Each method was then made self-consistent at that one structure and spin, from HSE06's orbitals. The contact term includes VASP's perturbative term for the core's polarisation at O, which VASP finds with a GGA's potential in every method. It leaves out the frozen core's polarisation at Hf and Zr. No quadrupole coupling is given for Hf, as the field gradient there depends too much on the PAW file or on spin–orbit coupling. The calculation is scalar-relativistic, with no spin–orbit coupling, and so has no g shift and no orbital term. It has no vibrations either. Nuclear spins, moments and abundances are from EasySpin's table, after Stone (IAEA INDC(NDS)-0658 and 0650).", "lab_check": "For nuclei other than transition-metal guests' own, the method passed its check against 73 measured couplings of 45 centres: HSE06's median error in a coupling's size was 7%, with 65 within 30%. DD-PBE0's was 7%, r²SCAN's 10% and PBEsol's 19%. HSE06's median error in 16 measured quadrupole couplings' sizes was 8%, and 58 of 71 centres had the point group of their source's model. Signs weren't checked, and many of the measured values were read from abstracts or from others' tables. Another 8 measured centres have no finished calculation.", "known_error": "In tests in HSE06 on a few centres, the largest coupling of the atom with the most spin changed by up to 7% in a cell twice as large (5 centres, in SiC, AlN, Si₃N₄ and HfO₂), by up to 3% with a higher cutoff and finer grids (9 centres), and by under 1% when relaxed further (10). In the first two of those tests, weaker couplings changed by up to 11% and 6%. All of those were at the Γ point. For five more centres in smaller cells of InGaZnO₄, In₂O₃ and ZnO, three of them at a mean-value point, the higher cutoff and finer grids changed none by over 4%. In narrower gaps the spin reaches further, and the errors are larger: for Se⁺ in Si, in PBEsol, 512 sites on a mesh changed the nearest Si's coupling by about 20%, and a weaker one by over a factor of two. Each PAW file was tested on a few small radicals or free ions, against all-electron X2C in PySCF in the same functional, with the coupling's operator by our own code. Each isotope below has VASP's error in a for the worst test with s-like spin, and for the worst with pure p or d spin, whose a comes from polarisation alone, where there was such a test. Those errors are percentages of the all-electron HSE06 value, and a positive one lies on the side away from zero. With p or d spin, much of r²SCAN's and PBEsol's difference from HSE06 in a is this error in the core's treatment, so b and the atoms' spins compare the functionals more fairly. The field gradients weren't tested in that way. Quadrupole couplings of B, Zn, Ga, Ge and In may be somewhat off. Searching 61 defects again, with three times the random moves, found a lower state at 7 of their 183 stable charges (4%).", "definitions": "Couplings are for H = S·A·I, with the state's whole spin S, and include the sign of the isotope's magnetic moment. The isotropic part a is the contact term. The axial part b is half of the dipolar principal value of largest size, so an axial tensor has a + 2b along its axis and a − b across it. At g = 2, 28.0 MHz splits a line by 1 mT. Vzz is the electric field gradient's principal value of largest size, and η is |Vxx − Vyy|/|Vzz|. In the methods other than HSE06, b and Vzz are from the principal values whose axes lie nearest to HSE06's. An atom's spin is the net spin, in electrons, of all the space that is nearer to it than to any other atom, so a vacancy's is shared among its neighbours. The parts by angular momentum are those within its PAW sphere, which misses much of a diffuse orbital and can take in some of a neighbour's. Places are in Å from the defect's middle. They and the axes are in the Cartesian frame of the primitive cell below. A small v is a vacancy.", "notes": ["A small a of Zr is rough, and wasn't used in finding the point group. The couplings were calculated with VASP's fine grid doubled. "], "structure_in_HSE06": {"in_words": "One Zr lies on a 7-fold site of Hf, with 6 O at 2.03 to 2.24 Å. A 3-fold site of O is empty, 2.14 Å from the Zr.", "atoms_as_element_x_y_z_spin": ["Zr -0.90 0.56 -0.14 0.29", "O 0.39 1.95 -0.87 0.03", "O -2.40 1.65 0.85 0.01", "O -0.06 1.15 1.71 0.04", "O -1.49 -0.95 -1.53 0.01", "Hf 2.13 -2.15 -0.61 0.17", "O -1.97 1.58 -1.77 0.01", "Hf 1.66 0.14 2.11 0.18", "O -1.91 -1.03 1.07 0.02", "O 3.03 -1.03 1.01 0.06", "O 1.28 -1.32 -2.34 0.04", "O 0.48 -1.41 2.72 0.04", "O 0.34 -3.09 -0.79 0.03", "O 2.71 1.63 0.85 0.02"]}, "spin_on_all_atoms_by_element": {"HSE06": {"Hf": 0.37, "O": 0.34, "Zr": 0.29}, "DD-PBE0": {"Hf": 0.37, "O": 0.34, "Zr": 0.29}, "r²SCAN": {"Hf": 0.37, "O": 0.34, "Zr": 0.29}, "PBEsol": {"Hf": 0.38, "O": 0.34, "Zr": 0.28}}, "isotopes": {"⁹¹Zr": {"I": "5/2", "γ/2π_MHz/T": -3.975, "Q_barn": -0.176, "natural_abundance_percent": 11.22, "tests_on_radicals": {"with pure d spin": {"all_electron_a_in_HSE06_MHz": 241, "VASP's_error_percent": {"HSE06": 16, "r²SCAN": 58}}, "with s-like spin": {"all_electron_a_in_HSE06_MHz": -255, "VASP's_error_percent": {"HSE06": -12, "r²SCAN": -9, "PBEsol": -10}}, "VASP's_error_in_b_in_HSE06_percent": 0}}, "¹⁷⁷Hf": {"I": "7/2", "γ/2π_MHz/T": 1.728, "Q_barn": 3.37, "natural_abundance_percent": 18.6, "tests_on_radicals": {"with pure d spin": "none", "with s-like spin": {"all_electron_a_in_HSE06_MHz": 511, "VASP's_error_percent": {"HSE06": 10, "r²SCAN": 10, "PBEsol": 12}}, "VASP's_error_in_b_in_HSE06_percent": -7}}, "¹⁷O": {"I": "5/2", "γ/2π_MHz/T": -5.774, "Q_barn": -0.0256, "natural_abundance_percent": 0.038, "tests_on_radicals": {"with s-like spin": {"all_electron_a_in_HSE06_MHz": -275, "VASP's_error_percent": {"HSE06": 3, "r²SCAN": 15, "PBEsol": 6}}, "with pure p spin": {"all_electron_a_in_HSE06_MHz": -58.8, "VASP's_error_percent": {"HSE06": 5, "r²SCAN": 69, "PBEsol": 19}}, "VASP's_error_in_b_in_HSE06_percent": 2}}}, "about_the_shells": "No symmetry was imposed on the runs. The approximate point group has those of the crystal's operations that keep the nearby atoms within 0.07 Å (0.2 Å in a flexible network, if its bonds match), and the main spins and their couplings within 15%, in HSE06 or on a mesh if one was run. Spins and tensors are averaged over it, since the supercell and its k-point often have less symmetry than the defect. Where they split like nuclei by more than that, the group found is too low. A shell is the nuclei of one element that lie about as far from the defect's middle and whose principal values match within about 5% of the largest, by symmetry or by chance. Its values are their mean, and its place, neighbours and axis are those of one of them. Only the defect's own atoms, those with the most spin and the most strongly coupled are given, and none that lies nearly as close to the defect's image in the next cell. The values are for one frozen structure, whose spin can be gathered on fewer atoms than ESR finds. A real centre that hops or tunnels between like distortions shows their average, and one on another of the host's sites may differ.", "approximate_point_group": "C1", "shells": [{"nucleus": "⁹¹Zr", "count": 1, "role": "the defect's own and the one with the most spin in HSE06", "place_Å": "-0.90 0.56 -0.14", "neighbours": "6 O at 2.03 to 2.24 Å", "spin_on_each_atom": {"HSE06": 0.291, "DD-PBE0": 0.29, "r²SCAN": 0.289, "PBEsol": 0.279}, "spin_in_its_sphere_in_HSE06": {"s": 0.026, "p": 0.008, "d": 0.102, "f": 0.001}, "isotropic_a_MHz": {"HSE06": -86.8, "DD-PBE0": -85.0, "r²SCAN": -85.2, "PBEsol": -91.2}, "axial_b_MHz": {"HSE06": -14.6, "DD-PBE0": -14.6, "r²SCAN": -14.1, "PBEsol": -14.5}, "principal_values_in_HSE06_MHz": [-116, -76.3, -68.2], "axis_of_b_in_HSE06": "0.79 -0.62 0.03", "quadrupole_coupling_eQVzz/h_MHz": {"HSE06": -55.7, "DD-PBE0": -55.6, "r²SCAN": -56.6, "PBEsol": -55.2}, "η_in_HSE06": 0.45}, {"nucleus": "¹⁷⁷Hf", "count": 1, "place_Å": "2.13 -2.15 -0.61", "from_the_nearest_atom_with_the_most_spin_Å": 4.1, "neighbours": "6 O at 2.03 to 2.16 Å", "spin_on_each_atom": {"HSE06": 0.169, "DD-PBE0": 0.169, "r²SCAN": 0.169, "PBEsol": 0.167}, "spin_in_its_sphere_in_HSE06": {"s": 0.003, "p": 0.005, "d": 0.052}, "isotropic_a_MHz": {"HSE06": 91.8, "DD-PBE0": 92.7, "r²SCAN": 94.7, "PBEsol": 102}, "axial_b_MHz": {"HSE06": 8.12, "DD-PBE0": 8.24, "r²SCAN": 7.94, "PBEsol": 8.51}, "principal_values_in_HSE06_MHz": [108, 85.4, 82.0], "axis_of_b_in_HSE06": "0.67 -0.66 -0.35"}, {"nucleus": "¹⁷⁷Hf", "count": 1, "place_Å": "1.66 0.14 2.11", "from_the_nearest_atom_with_the_most_spin_Å": 3.43, "neighbours": "6 O at 2.03 to 2.22 Å", "spin_on_each_atom": {"HSE06": 0.183, "DD-PBE0": 0.182, "r²SCAN": 0.181, "PBEsol": 0.179}, "spin_in_its_sphere_in_HSE06": {"s": 0.002, "p": 0.005, "d": 0.081}, "isotropic_a_MHz": {"HSE06": 54.8, "DD-PBE0": 55.1, "r²SCAN": 55.6, "PBEsol": 61.7}, "axial_b_MHz": {"HSE06": 8.84, "DD-PBE0": 8.94, "r²SCAN": 8.47, "PBEsol": 9.1}, "principal_values_in_HSE06_MHz": [72.5, 47.9, 44.0], "axis_of_b_in_HSE06": "0.38 0.34 0.86"}, {"nucleus": "¹⁷O", "count": 1, "place_Å": "3.03 -1.03 1.01", "from_the_nearest_atom_with_the_most_spin_Å": 4.39, "neighbours": "4 Hf at 2.11 to 2.31 Å", "spin_on_each_atom": {"HSE06": 0.065, "DD-PBE0": 0.065, "r²SCAN": 0.065, "PBEsol": 0.063}, "spin_in_its_sphere_in_HSE06": {"s": 0.001, "p": 0.015}, "isotropic_a_MHz": {"HSE06": -12.2, "DD-PBE0": -12.1, "r²SCAN": -15.2, "PBEsol": -10.5}, "core's_part_of_a_in_HSE06_MHz": 2.63, "axial_b_MHz": {"HSE06": -4.17, "DD-PBE0": -4.19, "r²SCAN": -4.49, "PBEsol": -3.78}, "principal_values_in_HSE06_MHz": [-20.5, -8.11, -7.88], "axis_of_b_in_HSE06": "0.79 -0.23 0.56", "quadrupole_coupling_eQVzz/h_MHz": {"HSE06": -0.74, "DD-PBE0": -0.75, "r²SCAN": -0.87, "PBEsol": -0.74}, "η_in_HSE06": 0.8}, {"nucleus": "¹⁷O", "count": 1, "place_Å": "1.28 -1.32 -2.34", "from_the_nearest_atom_with_the_most_spin_Å": 3.62, "neighbours": "3 Hf at 2.06 to 2.10 Å", "spin_on_each_atom": {"HSE06": 0.042, "DD-PBE0": 0.042, "r²SCAN": 0.042, "PBEsol": 0.041}, "spin_in_its_sphere_in_HSE06": {"s": 0.001, "p": 0.013}, "isotropic_a_MHz": {"HSE06": -10.1, "DD-PBE0": -10.0, "r²SCAN": -11.9, "PBEsol": -9.06}, "core's_part_of_a_in_HSE06_MHz": 2.17, "axial_b_MHz": {"HSE06": -2.96, "DD-PBE0": -2.97, "r²SCAN": -3.32, "PBEsol": -2.6}, "principal_values_in_HSE06_MHz": [-16.0, -7.24, -7.04], "axis_of_b_in_HSE06": "-0.36 0.63 0.69", "quadrupole_coupling_eQVzz/h_MHz": {"HSE06": 0.75, "DD-PBE0": 0.75, "r²SCAN": 0.79, "PBEsol": 0.75}, "η_in_HSE06": 0.75}, {"nucleus": "¹⁷O", "count": 1, "place_Å": "3.14 -3.60 -1.76", "from_the_nearest_atom_with_the_most_spin_Å": 6.01, "neighbours": "4 Hf at 2.10 to 2.29 Å", "spin_on_each_atom": {"HSE06": 0.01, "DD-PBE0": 0.01, "r²SCAN": 0.011, "PBEsol": 0.011}, "spin_in_its_sphere_in_HSE06": {"s": 0.001, "p": 0.006}, "isotropic_a_MHz": {"HSE06": -12.6, "DD-PBE0": -12.7, "r²SCAN": -13.6, "PBEsol": -14.1}, "core's_part_of_a_in_HSE06_MHz": 0.87, "axial_b_MHz": {"HSE06": -1.38, "DD-PBE0": -1.41, "r²SCAN": -1.51, "PBEsol": -1.47}, "principal_values_in_HSE06_MHz": [-15.4, -11.2, -11.2], "axis_of_b_in_HSE06": "-0.40 0.71 0.58", "quadrupole_coupling_eQVzz/h_MHz": {"HSE06": -1.05, "DD-PBE0": -1.04, "r²SCAN": -1.01, "PBEsol": -0.97}, "η_in_HSE06": 0.49}, {"nucleus": "¹⁷⁷Hf", "count": 1, "place_Å": "-1.25 2.68 2.49", "from_the_nearest_atom_with_the_most_spin_Å": 3.4, "neighbours": "7 O at 2.05 to 2.25 Å", "spin_on_each_atom": {"HSE06": 0.004, "DD-PBE0": 0.004, "r²SCAN": 0.005, "PBEsol": 0.005}, "spin_in_its_sphere_in_HSE06": {"d": 0.004}, "isotropic_a_MHz": {"HSE06": 14.0, "DD-PBE0": 14.1, "r²SCAN": 14.0, "PBEsol": 15.3}, "axial_b_MHz": {"HSE06": 0.39, "DD-PBE0": 0.4, "r²SCAN": 0.38, "PBEsol": 0.4}, "principal_values_in_HSE06_MHz": [14.7, 13.8, 13.3], "axis_of_b_in_HSE06": "-0.21 0.90 0.38"}, {"nucleus": "¹⁷O", "count": 1, "place_Å": "0.48 -1.41 2.72", "from_the_nearest_atom_with_the_most_spin_Å": 3.73, "neighbours": "3 Hf at 2.04 to 2.17 Å", "spin_on_each_atom": {"HSE06": 0.035, "DD-PBE0": 0.036, "r²SCAN": 0.035, "PBEsol": 0.034}, "spin_in_its_sphere_in_HSE06": {"s": 0.001, "p": 0.006}, "isotropic_a_MHz": {"HSE06": -8.57, "DD-PBE0": -8.6, "r²SCAN": -9.99, "PBEsol": -8.02}, "core's_part_of_a_in_HSE06_MHz": 0.92, "axial_b_MHz": {"HSE06": -1.6, "DD-PBE0": -1.61, "r²SCAN": -1.95, "PBEsol": -1.38}, "principal_values_in_HSE06_MHz": [-11.8, -7.15, -6.8], "axis_of_b_in_HSE06": "0.16 0.02 0.99", "quadrupole_coupling_eQVzz/h_MHz": {"HSE06": 1.18, "DD-PBE0": 1.14, "r²SCAN": 1.03, "PBEsol": 0.94}, "η_in_HSE06": 0.63}], "agreement_between_methods": {"about": "Each is against HSE06. The overlap is 1 − Σ|s − s′|/Σ(|s| + |s′|) over all atoms, and is 1 where their spins are the same. The counts and the mean are over the shells above that have a principal value of 5 MHz or more in HSE06, and the mean is of the changes' sizes, in the principal value whose axis lies nearest to that of HSE06's largest. DD-PBE0 has nearly HSE06's share of exact exchange in this host, so their agreement is little test.", "DD-PBE0": {"overlap_of_the_atoms'_spins": 1.0, "shells_with_the_same_sign_of_a": "8 of 8", "same_strongest_shell": true, "mean_change_in_the_largest_principal_value_percent": 1}, "r²SCAN": {"overlap_of_the_atoms'_spins": 0.99, "shells_with_the_same_sign_of_a": "8 of 8", "same_strongest_shell": true, "mean_change_in_the_largest_principal_value_percent": 8}, "PBEsol": {"overlap_of_the_atoms'_spins": 0.97, "shells_with_the_same_sign_of_a": "8 of 8", "same_strongest_shell": true, "mean_change_in_the_largest_principal_value_percent": 9}}, "host_crystal": {"space_group": "P2_1/c", "primitive_cell_Å": ["5.1136 0.0000 -0.0068", "0.0000 5.1816 0.0000", "-0.8647 0.0000 5.2237"], "supercell_matrix": [[-1, 2, -1], [1, 2, 1], [2, -1, -1]], "nearest_image_Å": 12.4}, "run_times": ["a rough start in PBEsol or PBEsol+U, an HSE06 relaxation, and the couplings in HSE06 and then in the three other methods, in VASP (143 atoms): 12,352 s on 16 vCPUs (AMD EPYC)."]}